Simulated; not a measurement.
{"formula": "Zn2GeSe4", "space_group": "I-4", "property": "Bader charges", "method": {"name": "r²SCAN, with Bader's analysis of the density", "program": "our DFT code", "known_error": "In our tests on over 100 crystals, our DFT code's and VASP's mean charges of an element differed by 0.01 e in the median, and by about 0.3 e at most, in perchlorates, where our DFT code's match a calculation with all the electrons."}, "notes": ["A Bader charge is not an oxidation state: in a salt it's usually smaller, and in an alloy it also counts how the atoms share the space.", "Our own script averages the atoms' charges, and gives any maximum of the density on a bond between two like atoms of a non-metal or metalloid to those atoms.", "The remaining notes are on the crystal's structure and ground state.", "The gap in r²SCAN is typically 20 to 30% too narrow, by our tests."], "caution": "The crystal's structure or ground state is in some doubt; see the notes after the results.", "values": {"mean_charges_e": {"Zn": 0.81, "Ge": 1.03, "Se": -0.66}, "mean_basin_volumes_Å3": {"Zn": 14.8, "Ge": 15.9, "Se": 30.4}}, "structure": {"cell": {"a": 5.485, "c": 11.12}, "sites": [["Zn", "2a", 0, 0, 0], ["Zn", "2c", 0, 0.5, 0.25], ["Ge", "2b", 0, 0, 0.5], ["Se", "8g", 0.2257, 0.2586, 0.631]], "relaxed_in": "r²SCAN", "starting_structure": "a calculated one from the Alexandria database"}, "ground_state": {"method": "r²SCAN", "program": "our DFT code", "energy_above_hull_meV_per_atom": 16, "magnetic_order": "none"}, "notes_on_the_results": {"notes": ["The remaining notes are on the crystal's structure and ground state.", "Another structure of this formula, one from the Materials Project in space group I-42m, lies 6 meV per atom below the crystal."]}, "run_times": {"this_property": ["Our DFT code, r²SCAN single point with Bader charges (7 atoms, 245 k-points): 20 s on 4 vCPUs (AMD EPYC)."]}}